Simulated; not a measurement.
{"formula": "KCaTmBr6", "space_group": "P-31c", "property": "relaxed structure and formation energy", "method": {"name": "r²SCAN+rVV10", "program": "our DFT code"}, "notes": ["A learned potential took the relaxation's first steps, and DFT finished it. No distortion of lower symmetry was looked for, except any that an order of spins or orbitals brings, so the crystal may be unstable against one.", "The hull is built from a list of measured and predicted phases of these elements, in the same method. Most of those were relaxed by a learned potential and then loosely by DFT, which in a few left the potential's cell as it was.", "Our list of phases has no other structure of this formula, so none was compared.", "Tm is calculated as trivalent, with its 4f electrons held in the core, so their moment and levels are left out. Its PAW file is pslibrary's, regenerated with an added f projector that was set by agreement with VASP.", "Holding 4f in the core leaves false steps in formation energy from one lanthanide to the next. The energy above the hull mostly cancels these steps. A frozen 4f shell overstates the lanthanides' contraction. In our r²SCAN tests against measured cells, insulators' volumes were typically 2% too large with Pr or Nd and 1 to 2% too small with Dy to Tm, against 0.5% too large with Y, La or Lu. Tm's empty 4f level may really lie below the conduction band, and narrow the gap.", "The gap in r²SCAN+rVV10 is usually too narrow, unless a real 4f level lies inside it."], "values": {"formation_energy_eV_per_atom": -2.164, "energy_above_hull_meV_per_atom": 6, "band_gap_eV": 5.15, "gap_is_direct": false, "least_direct_gap_eV": 5.17, "density_g_per_cm3": 3.85, "volume_Å3_per_atom": 34.82, "magnetic_order_without_4f_moments": "none", "dimensions_of_bonding": 3, "is_polar": false, "nearest_neighbours_Å": {"Tm–Br": 2.75, "Ca–Br": 2.88, "K–Br": 3.23}, "neighbours": {"K": "6 Br at 3.23 Å [KBr₆ octahedron]", "Ca": "6 Br at 2.88 Å [CaBr₆ octahedron, angles 81 to 96°]", "Tm": "6 Br at 2.75 Å [TmBr₆ octahedron, angles 86 to 96°]", "Br": "1 Tm at 2.75 Å, 1 Ca at 2.88 Å and 1 K at 3.23 Å"}, "lowest_mixture_of_other_formulas": [{"formula": "KCaBr3", "space_group": "Cmcm", "share_of_atoms": 0.556, "formation_energy_eV_per_atom": -2.205, "structure_is_from": "the Materials Project"}, {"formula": "TmBr3", "space_group": "C2/m", "share_of_atoms": 0.444, "formation_energy_eV_per_atom": -2.126, "structure_is_by_analogy": true}], "energy_above_that_mixture_meV_per_atom": 6}, "structure": {"cell": {"a": 7.293, "c": 13.608}, "sites": [["K", "2b", 0, 0, 0], ["Ca", "2c", "1/3", "2/3", 0.25], ["Tm", "2d", "2/3", "1/3", 0.25], ["Br", "12i", 0.0132, 0.3743, 0.6323]], "relaxed_in": "r²SCAN+rVV10", "before_relaxation": {"source": "a calculated one from the Alexandria database", "space_group": "P-31c", "cell": {"a": 7.412, "c": 14.34}, "sites": [["K", "2b", 0, 0, 0], ["Ca", "2c", "1/3", "2/3", 0.25], ["Tm", "2d", "2/3", "1/3", 0.25], ["Br", "12i", 0.0139, 0.3759, 0.6377]]}}, "notes_on_the_results": {"notes": ["Through its 6 Br, Ca shares edges with 3 Tm. Through its 6 Br, Tm shares edges with 3 Ca. That count leaves out K.", "The formation energy is relative to bcc K, fcc Ca, hcp Tm (taken without spin, though weak 5d moments would lower that metal by about 25 meV per atom in r²SCAN with 4f frozen) and solid Br₂.", "No moments survive from a start with parallel spins.", "The band gap is indirect, from a point near k = (0.22, 0, 0) to M. At their nearest, the two edges' k-points lie 0.28 Å⁻¹ apart. The least direct gap lies at M. Here k is in the reciprocal axes of the conventional cell."], "on_the_method": {"known_error": "On compounds with a large volume per atom in our tests, it missed measured formation enthalpies by 0.06 eV per atom and volumes by 1.7% on average. Its competing phases and elements may have used any of our builds. Put on one zero, their energies agreed within 0.13 meV per atom in nine of ten, but about one magnetic run in fifty ended in another state."}}, "run_times": {"relaxation_and_ground_state": ["The learned potential PET-OMat, first guess at the structure, which DFT may not use (18 atoms): 7 s on 4 vCPUs (AMD EPYC).", "Our DFT code, r²SCAN+rVV10 single point, 2 runs (18 atoms): 13 s (75 k-points) and 15 s (32 k-points, spin-polarised) on 16 vCPUs (Intel Xeon).", "Our DFT code, r²SCAN+rVV10 relaxation (18 atoms, 32 k-points, 7 steps): 16 s on 16 vCPUs (Intel Xeon).", "Our DFT code, r²SCAN+rVV10 single point with band energies, 3 runs (18 atoms, 32 k-points): from 10 s (bands at 18 k-points) to 19 s (bands at 21 k-points) on 16 vCPUs (Intel Xeon), summing to 47 s.", "Together these used 25 vCPU-minutes."]}}